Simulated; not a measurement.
{"formula": "SrMn2PN2", "space_group": "P2_1", "property": "plasma frequency and Fermi velocity", "method": {"name": "r²SCAN", "program": "The DFT code and BoltzTraP2 26.3.1", "known_error": "In our tests on 28 metals, its plasma frequencies missed the measured ones by 13% in the median and were mostly too high, most of all in the magnets Fe and FeSn, at 1.7 and 2.6 times the measured."}, "notes": ["BoltzTraP2 interpolated the bands from 767 irreducible k-points. The sums over the Fermi surface are at 300 K, without spin–orbit coupling. The plasma frequency is Drude's, unscreened. All electrons are taken to have one mean free path λ, which isn't calculated. Correlations that make electrons heavier are left out.", "These are the figures of the magnetic order that is given, and can change much with that order.", "The remaining notes are on the crystal's structure and ground state.", "r²SCAN can give a metal moments that are too large, or that the real one lacks, and can choose the wrong order."], "caution": "The crystal's structure or ground state is in some doubt; see the notes after the results.", "structure": {"cell": {"a": 6.276, "b": 5, "c": 7.418, "beta": 114.24}, "sites": [["Sr", "2a", 0.1764, 0, 0.3529], ["Mn", "2a", 0.3978, 0.4732, 0.8059], ["Mn", "2a", 0.4022, 0.9732, 0.8189], ["P", "2a", 0.2751, 0.7213, 0.0097], ["N", "2a", 0.1945, 0.2092, 0.6836], ["N", "2a", 0.4615, 0.7397, 0.672]], "relaxed_in": "r²SCAN", "starting_structure": "a calculated one from the Alexandria database"}, "values": {"plasma_frequency_eV": 1.39, "rms_fermi_velocity_1e5_m_per_s": 2.68, "resistivity_times_mean_free_path_1e-16_ohm_m2": 73.9, "lowest_plasma_frequency_eV": 0.45, "highest_plasma_frequency_eV": 2.27, "resistivity_times_mean_free_path_along_best_axis_1e-16_ohm_m2": 29.8, "resistivity_times_mean_free_path_along_worst_axis_1e-16_ohm_m2": 592, "spin_polarisation_of_current_percent": 33}, "ground_state": {"method": "r²SCAN", "program": "dft", "energy_above_hull_meV_per_atom": 269, "magnetic_order": "ferrimagnetic"}, "notes_on_the_results": {"notes": ["The plasma frequency is 2.27 eV along b, 0.70 along a and 0.45 normal to the ab plane, with a root mean square of 1.39.", "The resistivity times λ is 29.8 × 10⁻¹⁶ Ω m² along b, 187 along a and 592 normal to the ab plane, with a harmonic mean of 73.9.", "The mean plasma frequency is 1.13 eV for the majority spin and 0.81 eV for the minority spin, which add in squares. In these sums the two spins have 0.05 and 0.13 states per eV and atom, with root-mean-square velocities of 4.17 and 1.82 × 10⁵ m/s. With one relaxation time, the current's spin polarisation is 33%, in favour of the majority spin.", "The remaining notes are on the crystal's structure and ground state.", "The crystal's relaxation moved far from the starting structure.", "The crystal's relaxation began in space group P2_1/m with 12 atoms in the primitive cell, and didn't keep that symmetry.", "Without a U, r²SCAN may turn an insulating nitride with moments into a metal: in our tests HSE06 opened a gap of over 0.3 eV in 12 of 40 such metals."]}, "run_times": {"this_property": ["r²SCAN single point with band energies, 6 runs (12 atoms, 420 k-points, spin-polarised): from 51 s (bands at 320 k-points) to 97 s (bands at 384 k-points) on 16 vCPUs (Intel Xeon), summing to 7.8 min.", "BoltzTraP2, band interpolation and Boltzmann transport, 3 runs (12 atoms, 8 bands): from 4 s (104 irreducible k-points) to 8 s (767 irreducible k-points) on 4 vCPUs (AMD EPYC), summing to 16 s.", "Together these used 2.1 vCPU-hours."]}}